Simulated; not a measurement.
{"material": "amorphous SiO₂/largely crystalline HfO₂ with an oxide layer of 50% Dy and 50% Zr, at 3.6×10¹⁴ cations/cm²", "family": "thinner and thicker dipole layers between amorphous silica and largely crystalline hafnia", "design": {"dopant": "Dy", "codopant": "Zr", "share": 50, "cations": 4}, "added_cations_1e14_per_cm2": {"Dy": 1.81, "Zr": 1.81}, "method": "Learned potentials made this structure. NEP89 quenched the two films, and PET-MAD relaxed them, and then, with every mass set to 25 u, melted the middle of the stack at 5000 K, held it at 3200 K for 4.5 ps, cooled it to 1400 K in 9 ps and then to 100 K, and relaxed it. r²SCAN in our DFT code at 500 eV (PAW, Γ point, dipole correction) then relaxed it for up to 12 steps, towards 0.12 eV/Å. Atoms tagged 0 stayed where the potentials put them, and those tagged 2 moved as one body. The undoped stacks' and crystalline oxides' values were calculated beforehand in our DFT code, with the same PAW files. A threshold shift is the vacuum step of a blank, which is the same stack with a layer of HfO₂, less this stack's. The learned potential is poor for open 4f shells, so it melted Y in place of Dy, and only the DFT relaxation tells the two apart. There Dy is trivalent, with its 4f electrons held in the core, so their levels are left out of the gap. The blank's layer has as many cations as this one. What HSE06 adds to the blank is taken from a blank with eight. No cell was tested for whether bonds still join the silica to the hafnia.", "check_against_measurements": "At this dose the method failed its check. With La, Al and Y, mean shifts from the blank were 0.165 V off, where predicting no shift gives 0.166, though the three came out in the measured order. From the stack with no layer, which wasn't the check's zero, they were 0.05 V off. The measured values were interpolated or scaled from other doses, and the other elements and quantities are unchecked at this one. Measured with Dy alone, in other stacks: about −0.25 V from a 1 nm cap, of which an unknown share reached the interface (Van Elshocht et al., Journal of Vacuum Science and Technology B 27, 209, 2009). No measured shift was compared for Zr.", "limits": "There is no silicon channel, gate metal or fixed charge, and the layer was put at the interface by hand. The potentials have no explicit long-range electrostatics. PET-MAD's energies favour large dipoles more than r²SCAN's do, so it probably exaggerates differences between layers. The slab's free faces can set its gap. The melt's height is fixed by an assumed volume for each oxide, which the added thickness mostly repeats.", "note": "This is one small glass. Its step scatters from glass to glass by 0.6 to 1.2 V, depending on the layer, so only the mean of many is a prediction. A state's shares are as our DFT code divides it among the atoms, and another division would give other shares.", "caution": "Some of these results are doubtful; see the notes after them.", "zero_of_the_shifts": "The blank only adds HfO₂ to HfO₂, which should shift nothing, yet its vacuum step lies 0.21 ± 0.05 V from that of the stack with no layer, for an unknown cause. So the zero of these shifts is unsure by about that much, and those from the blank were mostly more negative than the measured ones. This layer's mean shift is negative from the blank and positive from the stack with no layer, so the calculation doesn't show which way it moves a threshold.", "threshold_shift_of_all_cells_V": {"mean": -0.064, "standard_error": 0.065, "cells": 128, "mean_from_the_stack_with_no_layer": 0.15}, "r2SCAN": {"vacuum_step_hafnia_less_silica_eV": -1.077, "slab_gap_eV": 4.521, "highest_filled_state_shares": {"Si": 0.0, "O": 0.96, "Hf": 0.04, "Zr": 0.0, "Dy": 0.0}, "lowest_empty_state_shares": {"Si": 0.0, "O": 0.4, "Hf": 0.59, "Zr": 0.0, "Dy": 0.0}, "threshold_shift_V": -0.325, "largest_force_left_eV_per_angstrom": 0.078, "dopants": {"Dy": {"effective_coordination_number": 5.38, "oxygen_bond_angstrom": 2.262, "share_of_its_oxygens_on_Si": 0.56, "share_of_its_oxygens_on_Hf": 0.67}, "Zr": {"effective_coordination_number": 5.5, "oxygen_bond_angstrom": 2.089, "share_of_its_oxygens_on_Si": 0.33, "share_of_its_oxygens_on_Hf": 0.75}}, "Si_O_Si_bridges": 42, "oxygens_on_one_Si": 12, "O_O_bonds": 0}, "structure_from_the_learned_potentials": {"cell_angstrom": [10.5, 10.5, 28.0], "elements": "Si O O Si Si Si Si O O Si Si O Si O O O O O O Si O O Si O O O O Si O Si O Si O O O O O O Si O O O Si O Si O Si Si O Si O Si Si O O Si O O O O O O O Si O Si O O O O O O O O O Hf Hf Hf O O O Hf O Hf O Hf O Hf Hf Hf O O O Hf O O Hf Hf O O Hf Hf O O O Hf O O Hf O O Hf O O O O O Hf Hf O O Hf O O Hf O O Hf Hf O O O O O O O O O O O Hf O O O O Zr O O O O O O Dy Zr Dy", "tags": "00011000001101010111011001100101111101110100111110001101111001001010101012121222221222212211211211212121112211121121212211221222211121121121112211111111111", "positions_angstrom": [[0.76, 0.581, 5.954], [4.452, 4.374, 8.12], [8.65, 3.185, 6.844], [2.805, 5.303, 11.155], [0.29, 5.442, 9.626], [4.683, 7.5, 6.654], [5.706, 1.906, 6.047], [0.191, 9.733, 6.661], [2.17, 0.05, 5.302], [8.631, 1.666, 6.254], [6.968, 6.903, 10.93], [5.819, 8.029, 10.965], [9.533, 9.768, 7.804], [2.349, 0.244, 14.066], [4.379, 6.017, 6.041], [9.27, 1.128, 14.921], [1.183, 1.844, 6.88], [4.01, 2.05, 12.774], [9.913, 6.572, 10.351], [6.864, 0.221, 12.805], [5.341, 3.475, 5.782], [5.438, 10.134, 9.549], [6.301, 5.257, 13.292], [3.704, 10.429, 7.557], [3.813, 7.754, 8.01], [1.97, 8.778, 9.61], [1.238, 4.848, 10.806], [9.352, 4.511, 7.447], [2.787, 3.875, 6.144], [5.462, 7.143, 15.536], [4.206, 8.718, 5.664], [8.484, 10.28, 15.323], [10.206, 9.974, 9.258], [7.77, 5.013, 13.924], [9.89, 3.125, 17.04], [5.336, 10.174, 12.392], [7.197, 1.58, 5.504], [7.447, 10.252, 11.327], [3.608, 3.391, 9.177], [6.41, 5.583, 11.69], [8.646, 0.603, 7.497], [3.697, 4.059, 10.634], [1.56, 3.396, 7.091], [2.054, 3.38, 8.636], [2.586, 7.381, 9.069], [0.104, 8.761, 11.57], [0.823, 9.656, 10.394], [5.311, 2.371, 13.657], [1.339, 6.333, 8.64], [7.62, 7.162, 7.802], [9.89, 1.242, 5.261], [4.726, 0.668, 8.587], [5.956, 9.615, 10.975], [1.442, 0.461, 11.114], [8.622, 8.436, 7.8], [9.824, 7.362, 11.751], [7.271, 6.73, 9.344], [3.977, 1.831, 9.456], [1.832, 8.302, 15.582], [9.582, 4.357, 9.043], [0.354, 4.46, 6.812], [7.41, 1.575, 18.674], [4.675, 0.869, 5.327], [4.265, 4.461, 6.496], [7.51, 9.926, 14.028], [3.661, 10.243, 5.932], [3.254, 6.617, 10.33], [8.454, 5.859, 7.218], [2.851, 5.527, 12.72], [5.608, 1.663, 7.664], [5.419, 3.973, 13.647], [6.298, 7.531, 6.916], [1.986, 5.397, 15.592], [6.474, 1.579, 22.736], [7.528, 5.182, 18.652], [5.036, 1.578, 21.211], [3.311, 3.331, 18.608], [10.291, 5.073, 21.206], [6.148, 10.326, 20.924], [8.918, 5.072, 22.675], [3.622, 6.833, 20.731], [10.286, 1.577, 21.208], [1.904, 3.145, 17.106], [5.033, 8.579, 21.216], [3.62, 10.331, 20.728], [7.621, 10.326, 22.309], [8.88, 3.317, 20.723], [3.555, 6.9, 18.611], [7.624, 6.825, 22.309], [7.624, 3.322, 22.307], [1.126, 3.094, 13.395], [2.212, 8.361, 18.327], [3.662, 8.583, 22.688], [0.735, 4.87, 17.071], [10.054, 6.806, 17.019], [8.874, 6.827, 20.724], [3.38, 10.277, 18.649], [8.424, 10.253, 18.604], [1.222, 8.578, 22.736], [10.049, 4.973, 18.992], [2.371, 6.827, 22.313], [8.598, 3.306, 18.61], [6.157, 3.326, 20.915], [1.935, 10.47, 16.977], [6.93, 6.625, 16.191], [2.138, 1.533, 12.682], [0.907, 3.325, 20.916], [6.479, 5.074, 22.736], [0.752, 1.551, 17.606], [7.558, 8.465, 18.532], [5.395, 1.727, 15.125], [2.373, 3.325, 22.31], [2.203, 1.529, 19.008], [2.299, 5.256, 18.462], [0.9, 6.827, 20.923], [4.635, 8.597, 19.123], [0.898, 10.328, 20.922], [8.756, 6.914, 18.666], [2.369, 10.328, 22.312], [8.914, 8.577, 22.679], [4.88, 8.589, 15.287], [6.002, 4.968, 17.386], [3.664, 1.578, 22.685], [3.629, 3.324, 20.727], [3.2, 9.684, 15.45], [6.149, 6.828, 20.925], [1.227, 5.075, 22.736], [10.285, 8.578, 21.208], [5.04, 5.075, 21.212], [10.044, 4.878, 15.208], [4.75, 3.365, 17.207], [10.069, 8.525, 19.067], [8.87, 10.328, 20.722], [4.827, 5.13, 19.078], [4.728, 1.527, 19.024], [6.474, 8.576, 22.739], [9.963, 1.698, 19.154], [6.767, 1.837, 12.998], [1.222, 1.581, 22.737], [7.272, 3.402, 16.77], [0.556, 8.708, 17.045], [9.97, 10.43, 17.341], [3.668, 5.076, 22.681], [8.914, 1.572, 22.682], [7.465, 0.093, 16.607], [5.862, 1.52, 17.131], [9.338, 8.879, 15.489], [5.551, 6.48, 14.053], [4.57, 6.432, 16.771], [10.358, 6.589, 13.085], [8.193, 7.467, 11.893], [4.438, 0.039, 16.976], [8.674, 3.177, 15.031], [1.259, 5.058, 13.857], [8.901, 6.745, 14.906]]}, "structure_after_r2SCAN": {"cell_angstrom": [10.5, 10.5, 28.0], "elements": "Si O O Si Si Si Si O O Si Si O Si O O O O O O Si O O Si O O O O Si O Si O Si O O O O O O Si O O O Si O Si O Si Si O Si O Si Si O O Si O O O O O O O Si O Si O O O O O O O O O Hf Hf Hf O O O Hf O Hf O Hf O Hf Hf Hf O O O Hf O O Hf Hf O O Hf Hf O O O Hf O O Hf O O Hf O O O O O Hf Hf O O Hf O O Hf O O Hf Hf O O O O O O O O O O O Hf O O O O Zr O O O O O O Dy Zr Dy", "tags": "00011000001101010111011001100101111101110100111110001101111001001010101012121222221222212211211211212121112211121121212211221222211121121121112211111111111", "positions_angstrom": [[0.76, 0.581, 5.954], [4.452, 4.374, 8.12], [8.65, 3.185, 6.844], [2.779, 5.314, 11.159], [0.281, 5.456, 9.61], [4.683, 7.5, 6.654], [5.706, 1.906, 6.047], [0.191, 9.733, 6.661], [2.17, 0.05, 5.302], [8.631, 1.666, 6.254], [6.895, 6.887, 10.905], [5.76, 8.022, 10.959], [9.533, 9.768, 7.804], [2.216, 0.302, 14.0], [4.379, 6.017, 6.041], [9.103, 1.102, 14.847], [1.183, 1.844, 6.88], [3.906, 2.086, 12.656], [9.896, 6.594, 10.31], [6.727, 0.243, 12.772], [5.341, 3.475, 5.782], [5.448, 10.097, 9.491], [6.167, 5.249, 13.226], [3.704, 10.429, 7.557], [3.813, 7.754, 8.01], [1.944, 8.774, 9.602], [1.216, 4.864, 10.796], [9.352, 4.511, 7.447], [2.787, 3.875, 6.144], [5.303, 7.146, 15.445], [4.206, 8.718, 5.664], [8.305, 10.265, 15.259], [10.178, 9.978, 9.256], [7.64, 5.001, 13.834], [9.665, 3.098, 16.939], [5.213, 10.207, 12.304], [7.197, 1.58, 5.504], [7.374, 10.258, 11.328], [3.607, 3.395, 9.181], [6.301, 5.557, 11.621], [8.646, 0.603, 7.497], [3.679, 4.078, 10.631], [1.56, 3.396, 7.091], [2.054, 3.38, 8.636], [2.577, 7.384, 9.062], [0.053, 8.77, 11.552], [0.794, 9.648, 10.381], [5.163, 2.377, 13.603], [1.336, 6.332, 8.621], [7.62, 7.162, 7.802], [9.89, 1.242, 5.261], [4.726, 0.668, 8.587], [5.902, 9.606, 10.944], [1.397, 0.472, 11.065], [8.622, 8.436, 7.8], [9.765, 7.374, 11.712], [7.236, 6.73, 9.329], [3.986, 1.834, 9.46], [1.603, 8.314, 15.43], [9.582, 4.357, 9.043], [0.354, 4.46, 6.812], [7.17, 1.559, 18.584], [4.675, 0.869, 5.327], [4.265, 4.461, 6.496], [7.304, 9.908, 13.995], [3.661, 10.243, 5.932], [3.23, 6.627, 10.333], [8.454, 5.859, 7.218], [2.794, 5.544, 12.725], [5.608, 1.663, 7.664], [5.286, 3.98, 13.65], [6.298, 7.531, 6.916], [1.812, 5.434, 15.576], [6.208, 1.554, 22.628], [7.294, 5.157, 18.544], [4.769, 1.553, 21.103], [3.085, 3.302, 18.501], [10.025, 5.048, 21.098], [5.882, 10.302, 20.816], [8.652, 5.047, 22.567], [3.356, 6.808, 20.623], [10.02, 1.552, 21.1], [1.683, 3.128, 17.011], [4.767, 8.554, 21.108], [3.354, 10.306, 20.62], [7.355, 10.301, 22.2], [8.614, 3.293, 20.615], [3.335, 6.866, 18.5], [7.358, 6.8, 22.201], [7.358, 3.298, 22.198], [1.038, 3.125, 13.342], [1.992, 8.314, 18.184], [3.396, 8.558, 22.58], [0.513, 4.85, 16.999], [9.838, 6.78, 16.914], [8.608, 6.803, 20.616], [3.147, 10.244, 18.543], [8.211, 10.232, 18.503], [0.956, 8.553, 22.628], [9.807, 4.951, 18.886], [2.105, 6.803, 22.205], [8.36, 3.276, 18.502], [5.891, 3.301, 20.807], [1.726, 10.447, 16.873], [6.764, 6.62, 16.105], [2.037, 1.575, 12.611], [0.641, 3.3, 20.808], [6.213, 5.049, 22.628], [0.532, 1.525, 17.504], [7.328, 8.458, 18.426], [5.158, 1.682, 15.043], [2.107, 3.3, 22.202], [1.964, 1.502, 18.907], [2.071, 5.228, 18.384], [0.634, 6.802, 20.814], [4.387, 8.569, 19.02], [0.632, 10.304, 20.814], [8.511, 6.9, 18.552], [2.103, 10.304, 22.204], [8.648, 8.553, 22.571], [4.69, 8.577, 15.178], [5.783, 4.936, 17.272], [3.398, 1.553, 22.577], [3.363, 3.299, 20.619], [2.999, 9.664, 15.352], [5.883, 6.804, 20.817], [0.961, 5.05, 22.628], [10.019, 8.553, 21.1], [4.774, 5.05, 21.104], [9.893, 4.847, 15.117], [4.537, 3.33, 17.111], [9.827, 8.503, 18.955], [8.604, 10.303, 20.614], [4.597, 5.101, 18.96], [4.487, 1.5, 18.923], [6.208, 8.552, 22.631], [9.722, 1.667, 19.042], [6.646, 1.858, 12.991], [0.955, 1.556, 22.629], [7.064, 3.377, 16.651], [0.338, 8.688, 16.914], [9.76, 10.404, 17.24], [3.401, 5.052, 22.573], [8.648, 1.547, 22.573], [7.274, 0.079, 16.528], [5.639, 1.486, 17.046], [9.147, 8.854, 15.396], [5.438, 6.5, 13.953], [4.39, 6.423, 16.659], [10.275, 6.595, 13.046], [8.13, 7.437, 11.861], [4.237, -0.008, 16.893], [8.5, 3.156, 14.94], [1.156, 5.079, 13.818], [8.75, 6.714, 14.815]]}, "notes_on_the_results": {"known_limit": "Where our DFT code holds a lanthanide's 4f shell in the core, it uses pslibrary's PAW files with an added f projector. That projector was set by agreement with VASP, so a repeat in VASP isn't wholly independent. "}, "run_times": ["melt and quench of 2 cells with the learned potential PET-MAD, 64 runs (155 atoms): 1,913 to 5,503 s each on 4 vCPUs (AMD EPYC, Intel Xeon).", "r²SCAN relaxation in our DFT code, 128 runs (155 atoms): 96 to 713 s each on 16 vCPUs (AMD EPYC, Intel Xeon).", "HSE06 single point in our DFT code, 4 runs (155 atoms): 552 to 812 s each on 16 vCPUs (AMD EPYC)."]}